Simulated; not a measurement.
{"formula": "BaCaMg6", "space_group": "Amm2", "property": "relaxed structure and formation energy", "method": {"name": "r²SCAN", "program": "dft", "known_error": "On alloys and other crystals with few anions or none in our tests, it missed measured formation enthalpies by 0.05 eV per atom and volumes by 1.5% on average. Its competing phases and elements may have used any of our builds. Put on one zero, their energies agreed within 0.13 meV per atom in nine of ten, but about one magnetic run in fifty ended in another state."}, "notes": ["A learned potential took the relaxation's first steps, and DFT finished it. No distortion of lower symmetry was looked for, except any that an order of spins or orbitals brings, so the crystal may be unstable against one.", "The hull is built from a list of measured and predicted phases of these elements, in the same method. Most of those were relaxed by a learned potential and then loosely by DFT, which in a few left the potential's cell as it was.", "The states at the Fermi level are averaged over about 0.1 eV.", "A label such as Mg1 counts that element's sites, in the structure's order.", "The formation energy is relative to bcc Ba, fcc Ca and hcp Mg.", "Our list of phases has no other structure of this formula, so none was compared.", "The relaxed crystal is itself among the listed phases, one from the Materials Project."], "structure": {"cell": {"a": 5.313, "b": 7.578, "c": 11.922}, "sites": [["Ba", "2a", 0, 0, 0], ["Ca", "2b", 0.5, 0, 0.2901], ["Mg", "2a", 0, 0, 0.4783], ["Mg", "2b", 0.5, 0, 0.7997], ["Mg", "4d", 0, 0.2047, 0.7288], ["Mg", "4e", 0.5, 0.204, 0.5583]], "relaxed_in": "r²SCAN", "before_relaxation": {"source": "a calculated one from the Alexandria database", "space_group": "Amm2", "cell": {"a": 5.347, "b": 7.5, "c": 11.928}, "sites": [["Ba", "2a", 0, 0, 0], ["Ca", "2b", 0.5, 0, 0.291], ["Mg", "2a", 0, 0, 0.4779], ["Mg", "2b", 0.5, 0, 0.8032], ["Mg", "4d", 0, 0.2084, 0.7307], ["Mg", "4e", 0.5, 0.2069, 0.5584]]}}, "values": {"formation_energy_eV_per_atom": 0.016, "energy_above_hull_meV_per_atom": 118, "cohesive_energy_eV_per_atom": 1.78, "band_gap_eV": 0.0, "states_at_fermi_level_per_eV_per_atom": 0.61, "unenhanced_sommerfeld_coefficient_mJ_per_K2_per_mol_of_atoms": 1.43, "density_g_per_cm3": 2.24, "volume_Å3_per_atom": 30.0, "magnetic_order": "none", "dimensions_of_bonding": 3, "is_polar": true, "nearest_neighbours_Å": {"Mg–Mg": 3.09, "Ca–Mg": 3.48, "Ba–Mg": 3.53}, "neighbours": {"Ba": "12 Mg at 3.53 to 3.80 Å", "Ca": "12 Mg at 3.48 to 3.79 Å [distorted anticuboctahedron]", "Mg1": "8 Mg (4 at 3.22, 2 at 3.37 and 2 at 3.72 Å), 2 Ca at 3.48 Å and 2 Ba at 3.80 Å [anticuboctahedron]", "Mg2": "6 Mg (4 at 3.19 and 2 at 3.27 Å), 2 Ba at 3.57 Å and 2 Ca at 3.79 Å", "Mg3": "6 Mg at 3.10 to 3.37 Å, 2 Ba at 3.53 and 3.59 Å and 2 Ca at 3.55 Å", "Mg4": "6 Mg at 3.09 to 3.35 Å, 2 Ba at 3.55 Å and 2 Ca at 3.55 and 3.56 Å"}, "lowest_mixture_of_other_formulas": [{"formula": "Ba6Mg23", "space_group": "Fm-3m", "share_of_atoms": 0.583, "formation_energy_eV_per_atom": -0.084, "structure_is_from": "the Materials Project"}, {"formula": "CaMg2", "space_group": "P6_3/mmc", "share_of_atoms": 0.375, "formation_energy_eV_per_atom": -0.131, "structure_is_from": "the Materials Project"}, {"formula": "Ba2Mg17", "space_group": "R-3m", "share_of_atoms": 0.042, "formation_energy_eV_per_atom": -0.068, "structure_is_from": "the Materials Project"}], "energy_above_that_mixture_meV_per_atom": 118}, "notes_on_the_results": {"notes": ["No moments survive from a start with parallel spins."]}, "run_times": {"relaxation_and_ground_state": ["The learned potential PET-MAD, first guess at the structure, which DFT may not use (8 atoms): 14 s on 4 vCPUs (AMD EPYC).", "r²SCAN single point, 4 runs (8 atoms): from 16 s (420 k-points) to 32 s (48 k-points, spin-polarised) on 4 vCPUs, summing to 96 s.", "r²SCAN relaxation (8 atoms, 192 k-points, 4 steps): 14 s on 16 vCPUs (Intel Xeon).", "r²SCAN single point with band energies (8 atoms, 192 k-points, bands at 166 k-points): 13 s on 16 vCPUs (Intel Xeon).", "Together these used 15 vCPU-minutes."]}}